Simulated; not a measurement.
{"formula": "Cu3NbTe3Se", "space_group": "R3m", "property": "relaxed structure and formation energy", "method": {"name": "r²SCAN+rVV10", "program": "dft"}, "notes": ["A learned potential took the relaxation's first steps, and DFT finished it. No distortion of lower symmetry was looked for, except any that an order of spins or orbitals brings, so the crystal may be unstable against one.", "The values with spin–orbit coupling rest on a further run, with no atom moved. All the others leave it out.", "The hull is built from a list of measured and predicted phases of these elements, in the same method. Most of those were relaxed by a learned potential and then loosely by DFT, which in a few left the potential's cell as it was.", "In our tests the cohesive energies of 22 transition metals missed by 0.4 eV per atom on average, and a compound carries its elements' errors in proportion.", "The formation energy is relative to fcc Cu, bcc Nb, trigonal Te and trigonal Se.", "Our list of phases has no other structure of this formula, so none was compared.", "r²SCAN+rVV10 puts Cu's and Ag's filled d levels too high, so such a compound's gap is typically 0.6 to 1.1 eV too narrow, and can close."], "structure": {"cell": {"a": 8.211, "c": 10.215}, "sites": [["Cu", "9b", 0.1641, 0.8359, 0], ["Nb", "3a", 0, 0, 0.1675], ["Te", "9b", 0.1757, 0.8243, 0.2538], ["Se", "3a", 0, 0, 0.9278]], "relaxed_in": "r²SCAN+rVV10", "before_relaxation": {"source": "a calculated one from the Open Quantum Materials Database", "space_group": "R3m", "cell": {"a": 8.291, "c": 10.31}, "sites": [["Cu", "9b", 0.1639, 0.8361, 0], ["Nb", "3a", 0, 0, 0.1677], ["Te", "9b", 0.1754, 0.8246, 0.254], ["Se", "3a", 0, 0, 0.9278]]}}, "values": {"formation_energy_eV_per_atom": -0.388, "energy_above_hull_meV_per_atom": 2, "cohesive_energy_eV_per_atom": 4.06, "band_gap_eV": 1.02, "gap_is_direct": false, "least_direct_gap_eV": 1.57, "density_g_per_cm3": 6.23, "volume_Å3_per_atom": 24.85, "magnetic_order": "none", "formation_energy_with_spin_orbit_eV_per_atom": -0.383, "band_gap_with_spin_orbit_eV": 0.98, "least_direct_gap_with_spin_orbit_eV": 1.56, "dimensions_of_bonding": 3, "is_polar": true, "nearest_neighbours_Å": {"Cu–Se": 2.45, "Nb–Se": 2.45, "Cu–Te": 2.58}, "neighbours": {"Cu": "1 Se at 2.45 Å, 3 Te (2 at 2.58 and 1 at 2.60 Å) and 2 Nb at 2.89 and 2.94 Å [CuSeTe₃ tetrahedron, angles 107 to 114°]", "Nb": "1 Se at 2.45 Å, 3 Te at 2.65 Å and 6 Cu (3 at 2.89 and 3 at 2.94 Å) [NbSeTe₃ tetrahedron]", "Te": "3 Cu (2 at 2.58 and 1 at 2.60 Å) and 1 Nb at 2.65 Å", "Se": "3 Cu at 2.45 Å and 1 Nb at 2.45 Å"}, "lowest_mixture_of_other_formulas": [{"formula": "Cu3NbTe4", "space_group": "P-43m", "share_of_atoms": 0.667, "formation_energy_eV_per_atom": -0.328, "structure_is_from": "the Materials Project"}, {"formula": "Cu3NbTeSe3", "space_group": "R3m", "share_of_atoms": 0.333, "formation_energy_eV_per_atom": -0.515, "structure_is_from": "OQMD"}], "energy_above_that_mixture_meV_per_atom": 2}, "notes_on_the_results": {"notes": ["Through its 3 Te and 1 Se, Cu shares edges with 2 Nb, and corners with 8 Cu (Cu–Se/Te–Cu 106 to 111°). Through its 3 Te and 1 Se, Nb shares edges with 6 Cu.", "The relaxed crystal is itself among the listed phases, one from OQMD.", "No moments survive from a start with parallel spins.", "The band gap is indirect, from the zone-boundary point k = (0, 0, 1.5) to the zone-boundary point k = (0.5, 0, 0.5). The least direct gap lies at the zone-boundary point k = (0.5, 0, 0.5). Here k is in the reciprocal axes of the conventional cell."], "on_the_method": {"known_error": "On compounds with a large volume per atom in our tests, it missed measured formation enthalpies by 0.06 eV per atom and volumes by 1.7% on average. Its competing phases and elements may have used any of our builds. Put on one zero, their energies agreed within 0.13 meV per atom in nine of ten, but about one magnetic run in fifty ended in another state."}}, "run_times": {"relaxation_and_ground_state": ["The learned potential PET-MAD, first guess at the structure, which DFT may not use (8 atoms): 12 s on 4 vCPUs (AMD EPYC).", "r²SCAN+rVV10 single point, 3 runs (8 atoms): from 7 s (32 k-points) to 17 s (54 k-points, spin-polarised) on 4 vCPUs (AMD EPYC), summing to 36 s.", "r²SCAN+rVV10 relaxation (8 atoms, 54 k-points, 6 steps): 15 s on 4 vCPUs (AMD EPYC).", "r²SCAN+rVV10 single point with band energies, 2 runs (8 atoms, 54 k-points): 15 s (bands at 36 k-points) and 15 s (bands at 21 k-points) on 4 vCPUs (AMD EPYC).", "r²SCAN+rVV10+SOC single point with band energies (8 atoms, 32 k-points, bands at 8 k-points): 22 s on 4 vCPUs (AMD EPYC).", "Together these used 7.7 vCPU-minutes."]}}